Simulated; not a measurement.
{"material": "amorphous Si₉₄Mg₆ oxide", "nominal_atomic_percent": {"Mg": 2.04, "O": 65.99, "Si": 31.97}, "how_its_cells_were_made": "The learned potential PET-MAD-S 1.6 cooled 6 melts of about 100 atoms (starting temperature 4000 to 4500 K) at 88 to 99 K/ps, with its pressure corrected to DFT's, to 45% of their starting temperature, and then to 300 K in a few ps. VASP, in r²SCAN+rVV10 without spin, then relaxed each glass's atoms and volume at 0 K. Springs kept the hot anions from pairing. So fast a quench leaves more disorder than a real glass has, and the composition may really crystallise or unmix.", "cell": "Number 4 of 6. One cell's values scatter about the glass's.", "atoms_in_the_cell": {"Mg": 2, "O": 66, "Si": 32}, "structure": {"method": "A learned potential's quench, last relaxed in r²SCAN+rVV10 by our DFT code.", "cubic_cell_side_angstrom": 11.423, "positions_angstrom": {"Mg": [[10.81, 7.39, 2.89], [0.94, 6.24, 4.75]], "O": [[7.9, 5.43, 1.5], [6.11, 5.55, 6.3], [9.36, 0.59, 11.06], [4.97, 10.67, 10.6], [10.07, 8.82, 6.05], [11.38, 3.95, 7.16], [5.69, 8.2, 6.7], [5.33, 4.6, 1.21], [8.94, 7.82, 1.5], [4.02, 2.11, 7.25], [8.68, 1.63, 2.08], [7.41, 6.86, 10.87], [10.78, 1.9, 5.67], [8.32, 2.09, 4.72], [5.04, 10.58, 8.02], [3.8, 5.12, 7.4], [3.43, 6.25, 0.38], [8.75, 0.98, 7.18], [5.36, 5.61, 9.57], [0.12, 5.67, 2.56], [0.43, 4.12, 4.56], [3.89, 1.14, 4.72], [1.21, 9.71, 2.03], [7.03, 3.49, 2.95], [1.91, 2.51, 5.86], [5.4, 8.89, 0.95], [3.54, 3.69, 9.46], [0.31, 10.28, 4.5], [10.91, 0.21, 1.7], [0.69, 4.77, 0.02], [7.25, 6.88, 8.28], [7.16, 0.12, 9.2], [10.33, 6.65, 4.62], [2.85, 3.69, 1.02], [9.67, 9.1, 3.45], [9.42, 10.43, 8.88], [1.7, 11.35, 0.06], [3.2, 8.65, 10.85], [0.49, 3.11, 2.08], [0.98, 7.26, 11.02], [9.36, 11.18, 4.99], [5.56, 8.24, 9.81], [0.02, 5.67, 9.12], [5.08, 1.55, 9.47], [0.07, 0.46, 9.48], [4.29, 3.72, 5.25], [3.45, 5.59, 2.79], [3.97, 6.34, 5.1], [8.49, 10.5, 1.55], [7.41, 10.14, 7.02], [1.13, 6.22, 6.64], [2.84, 6.37, 9.38], [1.22, 7.92, 3.79], [2.8, 10.18, 4.22], [5.19, 10.42, 5.46], [8.0, 7.27, 5.77], [9.97, 6.31, 7.19], [10.96, 9.95, 11.18], [2.53, 1.23, 9.22], [4.95, 10.7, 2.93], [4.5, 8.1, 3.24], [9.64, 3.8, 3.2], [1.02, 2.34, 11.04], [9.93, 6.17, 11.26], [6.99, 8.94, 3.0], [6.0, 5.94, 3.33]], "Si": [[5.82, 9.82, 6.81], [8.54, 6.54, 0.53], [0.52, 10.63, 0.91], [0.41, 3.12, 5.86], [9.62, 7.23, 5.91], [10.27, 11.03, 10.12], [9.36, 0.43, 1.26], [3.89, 5.21, 8.99], [6.77, 6.97, 6.74], [5.56, 0.02, 9.31], [6.57, 4.86, 2.24], [3.75, 4.99, 1.31], [11.41, 5.58, 7.51], [8.43, 2.74, 3.24], [9.31, 1.22, 5.68], [8.21, 11.13, 8.04], [1.37, 0.98, 10.28], [10.22, 9.86, 4.83], [3.76, 2.2, 8.84], [4.56, 5.14, 6.01], [2.58, 7.16, 10.77], [6.39, 6.87, 9.64], [1.46, 9.49, 3.66], [0.0, 5.98, 10.68], [5.45, 9.2, 2.53], [3.51, 2.36, 5.74], [4.49, 6.53, 3.59], [1.27, 3.47, 0.71], [8.45, 9.13, 2.36], [11.19, 4.21, 3.05], [4.76, 9.11, 10.91], [4.18, 11.0, 4.35]]}}, "density": {"method": "The volume that VASP's r²SCAN+rVV10 gave after the learned potential's quench.", "known_error": "It was 4% from the measured density (root mean square) in 45 oxide glasses and dense films.", "g_per_cm3": 2.23}, "thermal_conductivity": {"method": "Calculated by the harmonic theory of Allen and Feldman, in r²SCAN+rVV10 without spin, by our plane-wave PAW DFT code. That relaxed the cell's atoms again at its volume, to 0.003 eV/Å, and found its force constants by perturbation theory, at 500 eV and Γ. They were interpolated to 4×4×4 wavevectors, with the long-ranged forces of the Born charges. A mode's diffusivity sums its couplings to the others by the heat flux, and we gave that sum's delta function a Gaussian's standard deviation of 1.5 meV, which is four spacings of the lower half of the modes. The modes have Bose–Einstein statistics, and the structure is frozen at every temperature. Anharmonicity, the long free paths of sound waves, any electrons' heat and a film's interfaces are left out.", "known_error": "It usually reads low, and it failed its check on films. For about 55 bulk oxide glasses at room temperature, it gave a median 0.8 of the measured value, and 0.65 to 1.1 for eight in ten. About a quarter of those were measured as diffusivities, which we multiplied by our own heat capacities. For 19 oxide and nitride films the median was 0.8 too, but that range was 0.5 to 1.6, and it predicted the changes between one laboratory's films no better than assuming none. In–Zn and In–Ga–Zn oxides read 0.45 to 0.75, and no oxide of Hf or Zr could be checked. Other temperatures are nearly unchecked, and the cold values can be much lower still, as Si₃N₄'s was at 100 K.", "at_300_k_w_per_m_k": 0.967, "along_x_y_and_z_at_300_k_w_per_m_k": [0.955, 0.927, 1.02], "by_temperature_w_per_m_k": {"100 K": 0.488, "150 K": 0.675, "200 K": 0.804, "250 K": 0.897, "300 K": 0.967, "400 K": 1.06, "500 K": 1.12, "600 K": 1.16}}, "dielectric_response": {"method": "Perturbation theory in r²SCAN+rVV10 by our DFT code, on a shifted 2×2×2 mesh, with the ions' part from the harmonic modes at Γ. One soft mode can dominate that part in a cell.", "known_error": "These weren't themselves checked against measurements. In 356 oxide cells both constants were a median 2% above those of a method in VASP, whose static constant erred by about 25% against measured oxides. That one was 1.6 to 1.8 times too high for five of nine films with much La or Zr, and only 0.4 to 0.6 of the four highest measured constants, those of Nb₂O₅, SrTa₂O₆, LaLuO₃ and a bismuth borate.", "electronic_dielectric_constant": 2.15, "static_dielectric_constant": 4.09, "mean_born_charges_e": {"Mg": 1.96, "O": -1.61, "Si": 3.2}}, "run_times": ["r²SCAN+rVV10 relaxation, perturbation theory with a field and Allen–Feldman sums in our DFT code (100 atoms): 391 s on 16 vCPUs (AMD EPYC)."]}